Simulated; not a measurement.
{"step": "Ru(CH3C(O)CHC(CH2)O)(acac)* → Ru(acac)* + CH3C(O)CHC(CH2)O*", "abbreviations": {"acac": "acetylacetonate, C5H7O2"}, "face": "RuAl(110)", "about": "Part of a network of reactions for the thermal atomic layer deposition of RuAl on itself. The slab was cut from the crystal at rev-vdW-DF2's lattice (a = 2.993 Å), and is 6.3 Å thick, with its lowest 50% of atoms held and Al and Ru outermost. In rev-vdW-DF2 its surface energy is 42% above that of the lowest face that was tried, (100), at chemical potentials midway between those of the film's equilibria with its two neighbouring solids. In rev-vdW-DF2's tests of this slab with Cl, CO and an adatom, a finer k-mesh than the energies' moved an energy of adsorption by up to 0.007 eV (0.4%), a wider cell (where the site was the same) by 0.01 eV (0.6%), and more held layers by 0.05 eV (2.7%), where the percentages are of those energies' mean size. The clean slab has no moment in rev-vdW-DF2, but r²SCAN+rVV10 has a magnetic state that is 1 meV an atom lower, which isn't used.", "method": "Plane-wave PAW DFT in our DFT code. rev-vdW-DF2 made the structures and vibrations, from starts that learned potentials proposed, and r²SCAN+rVV10, optB88-vdW and RPBE are single points on those structures. optB88-vdW is close kin to rev-vdW-DF2, so their agreement shows little, and RPBE has no dispersion, so it binds large fragments too weakly. A star marks what is adsorbed. Each fragment is alone in its cell on a clean face, where a film that grows is crowded and rough. Energies are electronic, with no zero-point energy unless they say so. The slab is Al56Ru56, with its lowest 56 atoms held, in a cell of 1.77 nm² by 25 Å, with a dipole correction. Its k-mesh is 2×2 shifted for structures and 3×3 shifted for energies, which are extrapolated from a Gaussian smearing of 0.2 eV. Each energy had a search for lower electronic states. rev-vdW-DF2's also tested for a magnet, and the other methods have spin only where it found one. Wavenumbers are with the slab held still, so by the reduced mass the stretch of a bond to one of its atoms is too low, by up to about half where that atom is much the lighter. Reactants and products are each at their lowest found, and apart, from runs that aren't among those timed here. Atoms count as bonded within 1.22 times the sum of their covalent radii plus 0.1 Å, and hollows of different stacking aren't told apart.", "search": "The learned potential PET-MAD began 32 scans, and refined the lowest, which it also tried at 24 other places. Another learned potential climbed from 32 copies of the lowest tops. A second search began from a low pose of Ru(CH3C(O)CHC(CH2)O)(acac)* that DFT had relaxed. DFT tried 4 of the lowest paths, and a lower one may exist. Moves between sites and conformers are taken to be faster than the step. One calculator jumped between all these structures, which is the likely cause of any warning on its trajectory's energy.", "known_errors": ["Against 15 barriers of small molecules on Ru, Rh, Ir and NiAl, derived from measurements (three are those of functionals that match molecular beams, one of them RPBE), the mean absolute error was 0.41 eV (46% of the mean size) in rev-vdW-DF2, 0.50 (55%) in r²SCAN+rVV10, 0.35 (39%) in optB88-vdW and 0.16 (18%) in RPBE. On average rev-vdW-DF2 put the 7 from the gas 0.56 eV (77%) too low, the 5 splittings on the surface 0.29 eV (31%) too low and the 3 recombinations 0.28 eV (22%) too high. In rev-vdW-DF2, 29 differences between them of over 0.2 eV (0.87 on average) were 58% off, and 86% had the right sign. So rev-vdW-DF2 missed our pass mark (0.2 eV and 25%, with differences under 50% off and 85% right in sign). RPBE met it. Trends between faces are barely tested. No measured case had a halogen, a precursor or a large ligand, or was on Mo or a silicide.", "In all 26 whole reactions that were checked against tabulated enthalpies (of metal halides, carbonyls and RuO₄), all four methods put the way from the gaseous precursor to the film too far uphill, by a mean 1.6 to 1.9 eV a molecule (47% to 57% of the mean size). Their spread doesn't show this error, and how it's shared among the steps is unknown.", "A random 162 steps were searched again on PET-MAD alone, about three times as hard and from another seed. In rev-vdW-DF2 its top was over 0.1 eV lower (about 14% of a typical barrier) in 24, and that much higher in 11. Only 10 of the lower ones were converged saddles that lead to the products, and those were at most 0.5 eV lower.", "As a test of the program alone, VASP made r²SCAN+rVV10 single points on the same structures for 1099 steps of smaller fragments without spin. Its barriers differed from our DFT code's by a mean 0.004 eV (0.6% of their mean size), and by at most 0.03."], "outcome": "The top is a saddle that was converged on DFT's forces, with a negative curvature along its mode. DFT relaxations from its two sides gave the structures before and after it. Those could stop at 0.05 eV/Å, so either may be a shelf and no true minimum.", "top_above_the_reactants_eV": {"rev-vdW-DF2": 0.71, "r²SCAN+rVV10": 0.62, "optB88-vdW": 0.72, "RPBE": 0.56, "range": "0.16 eV, 25% of their mean size (0.10 eV without RPBE)"}, "reaction_energy_eV": {"rev-vdW-DF2": 0.06, "r²SCAN+rVV10": 0.02, "optB88-vdW": 0.19, "RPBE": 0.53, "range": "0.51 eV, 255% of their mean size (0.17 eV without RPBE)", "signs": "too near zero to tell"}, "rates": {"about": "By transition-state theory, at kT/h over the highest in free energy of the top and the two sides, with no tunnelling, diffusion or count of equivalent paths. Where two fragments meet, a constant is per site, and is to be multiplied by both coverages. The adsorbate's atoms vibrate harmonically on a rigid slab, with imaginary modes and those under 50 cm⁻¹ raised to that, which understates the entropy of what is loosely bound.", "°C": [200, 300, 400], "forward": {"rev-vdW-DF2_zero_point_change_to_the_top_eV": -0.02, "rev-vdW-DF2_prefactor_over_the_top_at_300_°C_per_s": "7.0e+12", "log10_rate_constant_per_s": {"rev-vdW-DF2": [5.4, 6.7, 7.7], "r²SCAN+rVV10": [6.4, 7.6, 8.4], "optB88-vdW": [5.3, 6.7, 7.6], "RPBE": [6.8, 7.8, 8.6], "range": [1.5, 1.1, 1.0], "range_without_RPBE": [1.1, 0.9, 0.8]}}, "backward": {"rev-vdW-DF2_zero_point_change_to_the_top_eV": 0.02, "rev-vdW-DF2_prefactor_over_the_top_at_300_°C_per_s": "6.2e+13", "log10_rate_constant_per_s": {"rev-vdW-DF2": [6.5, 7.8, 8.7], "r²SCAN+rVV10": [7.1, 8.3, 9.1], "optB88-vdW": [7.9, 8.9, 9.7], "RPBE": [13.0, 13.1, 13.1], "range": [6.5, 5.3, 4.4], "range_without_RPBE": [1.4, 1.1, 1.0]}}}, "in_rev-vdW-DF2": {"apart": {"Ru(CH3C(O)CHC(CH2)O)(acac)*": "Ru to 2 Al and 2 Ru; C to 1 Ru (×3); C to 1 Al and 1 Ru; O to 1 Al (×3)", "Ru(acac)*": "Ru to 2 Al and 2 Ru; C to 1 Ru (×2); O to 2 Al and 1 Ru", "CH3C(O)CHC(CH2)O*": "C to 1 Al and 1 Ru; C to 1 Ru (×3); O to 1 Al; O to 2 Al and 1 Ru"}, "along_the_path": {"before": {"eV_against_the_top_on_the_structures_mesh": -0.71, "parting_Ru1–O14_Å": 2.05, "bonded": "Ru to 2 Al and 2 Ru; C to 1 Ru (×3); C to 1 Al and 1 Ru; O to 1 Al (×3)"}, "top": {"eV_against_the_top_on_the_structures_mesh": 0.0, "parting_Ru1–O14_Å": 2.92, "bonded": "Ru to 2 Al and 2 Ru; C to 1 Ru (×3); C to 1 Al and 1 Ru; O to 1 Al and 1 Ru; O to 1 Al (×2)"}, "after": {"eV_against_the_top_on_the_structures_mesh": -0.24, "parting_Ru1–O14_Å": 3.4, "bonded": "Ru to 2 Al and 2 Ru; C to 1 Ru (×3); C to 1 Al and 1 Ru; O to 1 Al and 1 Ru (×2)"}}, "at_the_top": {"bonds_to_the_slab_Å": {"Ru1–Ru(s)": [2.36, 2.46], "Ru1–Al(s)": [2.65, 2.92], "C2–Ru(s)": [2.23], "C5–Ru(s)": [2.27], "C5–Al(s)": [2.3], "O6–Al(s)": [1.88], "O6–Ru(s)": [2.38], "C7–Ru(s)": [2.24], "C9–Ru(s)": [2.22], "O14–Al(s)": [1.85], "O28–Al(s)": [2.15]}, "own_bonds_Å": {"C2–C5": 1.42, "C5–O6": 1.4, "C5–C7": 1.48, "C7–C9": 1.42, "C9–C10": 1.51, "C9–O14": 1.43, "C15–C19": 1.5, "Ru1–O20": 2.03, "C19–O20": 1.29, "C19–C21": 1.41, "C21–C23": 1.39, "C23–C24": 1.49, "Ru1–O28": 2.0, "C23–O28": 1.31}, "bader_charge_e": -2.18, "bader_charges_e": {"Ru1": 0.34, "C2": -0.15, "C5": 0.34, "O6": -1.24, "C7": -0.12, "C9": 0.33, "C10": 0.03, "O14": -1.2, "C15": 0.02, "C19": 0.74, "O20": -1.08, "C21": -0.03, "C23": 0.65, "C24": 0.01, "O28": -1.18}, "work_function_eV": {"clean": 4.91, "with_it": 3.93}, "d_band_centre_of_the_bonded_atoms_when_clean_eV": -0.83, "largest_move_of_a_slab_atom_Å": 0.23, "wavenumbers_cm-1": "106i 32 50 55 92 96 105 128 140 147 151 158 177 188 195 212 250 254 275 289 305 319 359 378 380 415 441 451 492 509 522 556 595 600 635 663 744 769 787 794 835 899 919 924 932 978 995 1008 1009 1010 1014 1076 1134 1172 1209 1257 1304 1333 1342 1347 1350 1394 1399 1406 1411 1418 1422 1427 1442 1470 1528 2844 2910 2953 2956 2965 2999 3008 3013 3018 3037 3054 3093 3112", "structure_Å": "Ru1 0.00 0.00 1.82; C2 4.55 -3.18 2.22; H3 5.61 -3.35 2.42; H4 4.09 -2.39 2.82; C5 3.78 -4.33 1.88; O6 4.42 -5.53 1.57; C7 2.33 -4.53 2.09; H8 2.07 -5.41 2.69; C9 1.39 -3.46 2.05; C10 0.29 -3.38 3.08; H11 0.70 -2.93 4.01; H12 -0.09 -4.39 3.31; H13 -0.54 -2.75 2.74; O14 1.92 -2.20 1.66; C15 0.91 0.32 6.04; H16 1.99 0.13 5.92; H17 0.45 -0.62 6.39; H18 0.75 1.10 6.78; C19 0.32 0.67 4.70; O20 0.56 -0.17 3.76; C21 -0.42 1.87 4.55; H22 -0.49 2.52 5.43; C23 -1.07 2.29 3.40; C24 -1.79 3.60 3.33; H25 -1.29 4.25 2.58; H26 -1.78 4.12 4.29; H27 -2.82 3.45 2.99; O28 -1.11 1.59 2.30; Al(s) 1.18 -1.94 -0.02; Al(s) -1.34 1.58 0.16; Ru(s) 1.26 0.71 -0.05; Ru(s) -1.26 -1.07 -0.01; Ru(s) 3.71 -2.80 0.19; Al(s) 3.60 -5.45 -0.12; Ru(s) 6.09 -6.25 0.03; Ru(s) 1.20 -4.59 0.15"}}, "notes": ["Whatever has over nine atoms other than H is in a wider cell than the rest. Each energy is taken against its own cell's clean slab."], "run_times": ["a search for a fragment's poses with the learned potential PET-MAD (140 atoms): 2,271 s on 16 vCPUs (Intel Xeon).", "a search for a step's saddles with the learned potential PET-MAD, 3 runs (140 atoms): 2,635 to 3,501 s each on 16 vCPUs (AMD EPYC, AMD EPYC 9755).", "rev-vdW-DF2 search for a saddle and its ends in our DFT code, with the learned potential PET-MAD choosing the steps, 4 runs (140 atoms): 1,760 to 7,383 s each on 16 vCPUs (AMD EPYC 9755, Intel Xeon).", "rev-vdW-DF2 relaxation of a slab in our DFT code (112 atoms): 59 s on 16 vCPUs (Intel Xeon).", "rev-vdW-DF2 single point on a slab in our DFT code, with a search for lower electronic states, 3 runs (112 to 140 atoms): 43 to 1,091 s each on 16 vCPUs (AMD EPYC, Intel Xeon, Intel Xeon Platinum 8488C).", "r²SCAN+rVV10 single point on a slab in our DFT code, with a search for lower electronic states, 2 runs (112 to 140 atoms): 177 to 637 s each on 16 vCPUs (AMD EPYC, AMD EPYC 9755).", "optB88-vdW single point on a slab in our DFT code, with a search for lower electronic states, 2 runs (112 to 140 atoms): 210 to 302 s each on 16 vCPUs (AMD EPYC 9755, Intel Xeon).", "RPBE single point on a slab in our DFT code, with a search for lower electronic states, 2 runs (112 to 140 atoms): 69 to 142 s each on 16 vCPUs (AMD EPYC, Intel Xeon Platinum 8488C).", "searches for saddles and their ends with a learned potential, and not DFT (140 atoms): 36 s on one shared H100.", "rev-vdW-DF2 force constants of an adsorbate by finite differences in our DFT code, 5 runs (140 atoms): 1,322 to 2,297 s each on 16 vCPUs (AMD EPYC 9755, Intel Xeon 6975P-C)."]}